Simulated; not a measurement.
{"formula": "LaSnO", "space_group": "P4/nmm", "property": "orbital make-up of the electronic states", "method": {"name": "r²SCAN, with Löwdin's projections of the states", "program": "our DFT code", "known_error": "In our tests on 61 crystals, our DFT code and VASP agreed within 0.05 eV on a centre and 1 point on a share nine times in ten, but another choice of orbitals often changes a share by 10 to 60% of itself, and typically moves a centre by 0.1 eV, or by 0.3 for an early metal's d and 0.7 for a metal's p."}, "notes": ["Our DFT code projects the states on free atoms' orbitals, made orthogonal by Löwdin's method, and our own script averages over energy, so counts and shares are approximate.", "A shell's centre is the mean energy of the middle 80% of its filled states, over all its element's atoms, and its marks are the means around their 10% and 90% points. Its count includes its share of the bonds, so a formally empty shell has one too.", "What a shell has below the lowest energy that is counted, as in the 2s bands of N, O and F, is left out, so its count can be short.", "Energies are from the Fermi level, and states are counted down to −12 eV, or −17 for Sn 5s. A shell may have gaps between its marks, so its centre is a mean and needn't be a level. Weight in a distant band can pull a mark far out, and the centre too.", "Densities of states are of both spins, and are converged to about 5%, except beside narrow peaks and in dips. Those at the Fermi level are averaged over about 0.1 eV, so beside a steep edge they take in its tail.", "The rest of the states lies in shells that aren't named, such as most elements' outer s, or in no orbital, as between the atoms. Most metals' empty p shells aren't projected on, so their neighbours' counts and shares take in part of that weight.", "The d shell of La is wide enough to take in part of the neighbours' states, so its weight in the filled states and at the Fermi level can be too high.", "The f shell of La is empty in the free atom, so its count is mixed in from other states, and its weight in the filled states and at the Fermi level depends much on the projection.", "These states are calculated without spin–orbit coupling, which would split Sn 5p."], "values": {"filled_shells": {"La 5d": {"electrons_per_atom": 1.4, "centre_eV": -3.97, "lower_mark_eV": -5.7, "upper_mark_eV": -0.7}, "La 4f": {"electrons_per_atom": 0.2, "centre_eV": -3.42, "lower_mark_eV": -4.8, "upper_mark_eV": -0.5}, "Sn 5s": {"electrons_per_atom": 1.5, "centre_eV": -6.72, "lower_mark_eV": -9.1, "upper_mark_eV": -3.2}, "Sn 5p": {"electrons_per_atom": 2.7, "centre_eV": -1.96, "lower_mark_eV": -6.4, "upper_mark_eV": -0.4}, "O 2p": {"electrons_per_atom": 4.7, "centre_eV": -4.3, "lower_mark_eV": -4.9, "upper_mark_eV": -3.4}}, "states_at_the_fermi_level_per_eV_per_atom": 0.21, "mean_states_per_eV_per_atom_in_ranges_from_the_fermi_level": {"−1.5 to 0 eV": 0.37, "−0.3 to 0 eV": 0.31, "0 to 0.3 eV": 0.17, "0 to 1.5 eV": 0.2}, "shares_at_the_fermi_level_percent": {"Sn 5p": 68, "La 5d": 15, "Sn 5s": 4, "La 4f": 4, "O 2p": 3, "the rest": 5}, "states_at_the_fermi_level_per_eV_per_atom_of_its_element": {"La 5d": 0.092, "La 4f": 0.026, "Sn 5s": 0.027, "Sn 5p": 0.42, "O 2p": 0.022}}, "structure": {"origin_choice": 2, "cell": {"a": 4.091, "c": 8.41}, "sites": [["La", "2c", 0.25, 0.25, 0.1432], ["Sn", "2c", 0.25, 0.25, 0.5702], ["O", "2a", 0.75, 0.25, 0]], "relaxed_in": "r²SCAN", "starting_structure": "a calculated one from the Alexandria database"}, "ground_state": {"method": "r²SCAN", "program": "our DFT code", "energy_above_hull_meV_per_atom": 0, "magnetic_order": "none"}, "notes_on_the_results": {"notes": ["Within 1.5 eV of the Fermi level the density of states, per eV and atom and averaged over about 0.1 eV, is highest (0.53) at −0.45 eV. It stays above half of that from −1.73 to −0.08 eV. Within 1.5 eV of the Fermi level it is lowest (0.12) at +0.75 eV."]}, "run_times": {"this_property": ["Our DFT code, r²SCAN single point with density of states (6 atoms, 405 k-points, 2,048-point k-mesh for the density of states): 21 s on 4 vCPUs (AMD EPYC)."]}}